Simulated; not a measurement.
{"formula": "Mg4Co5Te3O18", "space_group": "C2/c", "property": "orbital make-up of the electronic states", "method": {"name": "r²SCAN+U (U = 2.3 eV on Co), with Löwdin's projections of the states", "program": "our DFT code", "known_error": "In our tests on eleven compounds of Cr to Ni, VASP's U, which acts on other orbitals than our DFT code's, gave the d states 1 to 9 points more of the valence edge, in one made the lowest empty state another band's, and moved the d states' centre up by up to 0.4 eV and the anion's p down by up to 0.6 in the five where those were compared, while another choice of orbitals often changes a share by 10 to 60% of itself."}, "notes": ["Our DFT code projects the states on free atoms' orbitals, made orthogonal by Löwdin's method, and our own script averages over energy, so counts and shares are approximate.", "A shell's centre is the mean energy of the middle 80% of its filled states, over all its element's atoms, and its marks are the means around their 10% and 90% points. Its count includes its share of the bonds, so a formally empty shell has one too.", "What a shell has below the lowest energy that is counted, as in the 2s bands of N, O and F, is left out, so its count can be short.", "Energies are from the valence-band top, and states are counted down to −12 eV, or −17 for Te 5s. A shell may have gaps between its marks, so its centre is a mean and needn't be a level. Weight in a distant band can pull a mark far out, and the centre too.", "The U lowers the filled states of the shell that it acts on and raises the empty ones, so these figures depend on its size.", "The shares of the highest filled and the lowest empty state are means over any states that are degenerate with them. Those within 0.3 eV can differ, since a flatter band nearby can outweigh that state.", "These states are calculated without spin–orbit coupling, which would split Te 5p.", "The remaining notes are on the crystal's structure and ground state.", "In our tests on oxides, the gap in r²SCAN with a U missed measured ones by 0.5 eV on average, and was about as often too wide as too narrow.", "r²SCAN+U can choose the wrong magnetic order, or give one to a crystal that really has none."], "caution": "Some of these results are doubtful; see the notes after them.", "values": {"filled_shells": {"Co 3d": {"electrons_per_atom": 7.2, "centre_eV": -2.5, "lower_mark_eV": -5.1, "upper_mark_eV": -0.3}, "Te 5s": {"electrons_per_atom": 0.7, "centre_eV": -10.2, "lower_mark_eV": -10.5, "upper_mark_eV": -8.5}, "Te 5p": {"electrons_per_atom": 1.2, "centre_eV": -6.26, "lower_mark_eV": -6.9, "upper_mark_eV": -3.8}, "O 2p": {"electrons_per_atom": 5.2, "centre_eV": -3.34, "lower_mark_eV": -6.4, "upper_mark_eV": -1.1}}, "shares_within_0.3_eV_of_the_valence_band_top_percent": {"Co 3d": 62, "O 2p": 36, "the rest": 2}, "shares_within_0.3_eV_of_the_conduction_band_bottom_percent": {"O 2p": 24, "Te 5s": 20, "Co 3d": 3, "the rest": 52}, "shares_of_the_highest_filled_state_percent": {"Co 3d": 55, "O 2p": 43, "the rest": 2}, "shares_of_the_lowest_empty_state_percent": {"O 2p": 20, "Te 5s": 19, "Co 3d": 2, "the rest": 58}}, "structure": {"cell": {"a": 14.845, "b": 8.835, "c": 10.37, "beta": 94.3}, "sites": [["Mg", "8f", 0.0242, 0.3456, 0.0419], ["Mg", "8f", 0.2041, 0.137, 0.9268], ["Co", "4e", 0, 0.8122, 0.25], ["Co", "8f", 0.1399, 0.1489, 0.2676], ["Co", "8f", 0.1649, 0.2873, 0.5555], ["Te", "4a", 0, 0, 0], ["Te", "8f", 0.1618, 0.4957, 0.8021], ["O", "8f", 0.0703, 0.0123, 0.6616], ["O", "8f", 0.0735, 0.1623, 0.9388], ["O", "8f", 0.0716, 0.1641, 0.4345], ["O", "8f", 0.0772, 0.492, 0.433], ["O", "8f", 0.0953, 0.342, 0.703], ["O", "8f", 0.1058, 0.3477, 0.1963], ["O", "8f", 0.2258, 0.3406, 0.3919], ["O", "8f", 0.2352, 0.3494, 0.8988], ["O", "8f", 0.2487, 0.0272, 0.327]], "relaxed_in": "r²SCAN+U (U = 2.3 eV on Co)", "starting_structure": "a calculated one from the Materials Project"}, "ground_state": {"method": "r²SCAN+U", "program": "our DFT code", "energy_above_hull_meV_per_atom": 16, "magnetic_order": "antiferromagnetic", "kind_of_order_is_decided_in_this_method": false}, "notes_on_the_results": {"notes": ["The rest of the states lies in shells that aren't named, such as most elements' outer s, or in no orbital, as between the atoms. At the conduction-band bottom it is so large that the named shells are a poor description. Most metals' empty p shells aren't projected on, so their neighbours' counts and shares take in part of that weight.", "The remaining notes are on the crystal's structure and ground state.", "The magnetic order is undecided, since the lowest states are too close to rank with confidence.", "The gap depends on the order: in r²SCAN+U and on the same k-points, another state, with a net moment of 3.0 μB per formula unit, has a gap that is 0.07 eV narrower.", "The electrons with a U may settle in several states, and this is the lowest that a search found in this cell."]}, "run_times": {"this_property": ["Our DFT code, r²SCAN+U single point with density of states (60 atoms, 48 k-points, 384-point k-mesh for the density of states, spin-polarised): 36 min on 16 vCPUs (AMD EPYC)."]}}